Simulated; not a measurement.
{"material": "amorphous SiO₂/largely crystalline HfO₂ with an oxide layer of Ce, at 3.6×10¹⁴ cations/cm²", "family": "thinner and thicker dipole layers between amorphous silica and largely crystalline hafnia", "design": {"dopant": "Ce", "codopant": null, "share": 50, "cations": 4}, "added_cations_1e14_per_cm2": {"Ce": 3.63}, "method": "Learned potentials made this structure. NEP89 quenched the two films, and PET-MAD relaxed them, and then, with every mass set to 25 u, melted the middle of the stack at 5000 K, held it at 3200 K for 4.5 ps, cooled it to 1400 K in 9 ps and then to 100 K, and relaxed it. r²SCAN at 500 eV (PAW, Γ point, dipole correction) then relaxed it for up to 12 steps, towards 0.12 eV/Å. Atoms tagged 0 stayed where the potentials put them, and those tagged 2 moved as one body. The undoped stacks' and crystalline oxides' values were calculated beforehand in the DFT code, with the same PAW files. A threshold shift is the vacuum step of a blank, which is the same stack with a layer of HfO₂, less this stack's. The blank's layer has as many cations as this one. What HSE06 adds to the blank is taken from a blank with eight. No cell was tested for whether bonds still join the silica to the hafnia.", "check_against_measurements": "At this dose the method failed its check. With La, Al and Y, mean shifts from the blank were 0.165 V off, where predicting no shift gives 0.166, though the three came out in the measured order. From the stack with no layer, which wasn't the check's zero, they were 0.05 V off. The measured values were interpolated or scaled from other doses, and the other elements and quantities are unchecked at this one. No measured shift was compared for Ce.", "limits": "There is no silicon channel, gate metal or fixed charge, and the layer was put at the interface by hand. The potentials have no explicit long-range electrostatics. PET-MAD's energies favour large dipoles more than r²SCAN's do, so it probably exaggerates differences between layers. The slab's free faces can set its gap. The melt's height is fixed by an assumed volume for each oxide, which the added thickness mostly repeats.", "note": "This is one small glass. Its step scatters from glass to glass by 0.6 to 1.2 V, depending on the layer, so only the mean of many is a prediction. A state's shares are as the DFT code divides it among the atoms, and another division would give other shares.", "zero_of_the_shifts": "The blank only adds HfO₂ to HfO₂, which should shift nothing, yet its vacuum step lies 0.21 ± 0.05 V from that of the stack with no layer, for an unknown cause. So the zero of these shifts is unsure by about that much, and those from the blank were mostly more negative than the measured ones.", "threshold_shift_of_all_cells_V": {"mean": -0.343, "standard_error": 0.061, "cells": 125, "mean_from_the_stack_with_no_layer": -0.133}, "r2SCAN": {"vacuum_step_hafnia_less_silica_eV": -0.994, "slab_gap_eV": 1.325, "highest_filled_state_shares": {"O": 0.95, "Si": 0.0, "Hf": 0.04, "Ce": 0.0}, "lowest_empty_state_shares": {"O": 0.04, "Si": 0.0, "Hf": 0.0, "Ce": 0.96}, "threshold_shift_V": -0.38, "largest_force_left_eV_per_angstrom": 0.43, "dopants": {"Ce": {"effective_coordination_number": 4.93, "oxygen_bond_angstrom": 2.222, "share_of_its_oxygens_on_Si": 0.4, "share_of_its_oxygens_on_Hf": 0.75}}, "Si_O_Si_bridges": 42, "oxygens_on_one_Si": 12, "O_O_bonds": 0}, "structure_from_the_learned_potentials": {"cell_angstrom": [10.5, 10.5, 28.0], "elements": "O O O O Si O Si O O O O O Si O O Si Si Si O Si Si O O O Si O Si O O Si O O O Si O O O O O Si Si O O Si O O O O O Si Si O O O O O O Si Si O Si O O O Si Si O O Si O O Si O Hf Hf O O O O O O O O O O O O Hf O O Hf Hf O O O Hf Hf O O Hf O Hf Hf O Hf Hf Hf Hf O O Hf O Hf O O O O O O O O O O Hf O O O O Hf Hf Hf Hf O O O O Hf O Hf O O Hf O O O O O O O Ce O Ce Ce O O Ce", "tags": "010011110010000101000110111100010010000011101100100010111111000110101101212112222211122112221222111211121121112222121111211121222112122222212111111111111111", "positions_angstrom": [[7.958, 3.794, 7.656], [6.988, 7.546, 12.288], [5.118, 6.359, 5.356], [9.864, 5.05, 6.105], [2.914, 9.627, 9.619], [0.676, 2.99, 9.746], [3.001, 4.478, 11.142], [6.285, 2.309, 11.784], [9.252, 0.925, 7.807], [0.346, 1.408, 5.674], [4.887, 9.044, 12.465], [6.62, 9.999, 7.67], [1.799, 3.466, 8.618], [5.679, 4.941, 7.444], [5.818, 0.955, 5.496], [1.562, 3.417, 13.807], [1.825, 1.175, 6.352], [6.282, 8.864, 11.696], [1.164, 7.209, 6.562], [4.845, 2.131, 6.047], [5.746, 4.946, 5.812], [6.285, 3.763, 9.698], [8.75, 1.752, 12.227], [1.703, 10.051, 6.357], [4.727, 9.362, 14.068], [6.15, 9.126, 14.823], [7.938, 6.32, 11.838], [7.119, 4.908, 11.863], [5.318, 7.782, 7.685], [0.31, 5.913, 7.136], [3.46, 8.271, 6.01], [2.069, 3.594, 12.205], [8.858, 8.914, 8.836], [5.643, 9.071, 8.618], [2.939, 8.437, 10.722], [2.117, 8.838, 8.436], [7.311, 4.863, 5.347], [4.976, 3.59, 5.295], [1.847, 2.175, 7.64], [2.095, 8.552, 6.837], [9.532, 7.514, 9.448], [1.392, 10.052, 14.418], [6.205, 8.666, 10.077], [9.296, 1.217, 6.177], [0.94, 4.67, 14.599], [3.036, 3.878, 9.608], [4.357, 10.012, 8.936], [9.771, 6.56, 8.162], [8.473, 6.692, 10.356], [6.4, 3.652, 8.128], [5.002, 7.804, 6.085], [8.697, 2.614, 5.601], [0.397, 7.642, 10.346], [8.28, 0.032, 5.628], [7.671, 0.877, 9.856], [10.076, 0.134, 10.242], [2.355, 5.953, 11.173], [8.908, 0.048, 9.122], [7.441, 1.173, 11.446], [1.44, 7.897, 12.773], [6.719, 10.214, 6.032], [3.318, 1.574, 5.774], [5.481, 2.404, 7.557], [3.467, 8.403, 14.503], [1.854, 8.503, 14.237], [8.514, 4.124, 6.159], [2.31, 0.455, 10.306], [6.064, 8.851, 5.408], [6.048, 3.856, 11.274], [7.103, 10.221, 12.062], [1.253, 4.799, 7.869], [1.755, 7.472, 11.246], [6.374, 2.431, 20.881], [9.064, 9.416, 18.496], [7.839, 2.429, 22.274], [8.059, 8.897, 16.748], [2.593, 4.179, 18.944], [1.121, 5.932, 20.884], [1.122, 9.436, 20.881], [1.124, 2.434, 20.891], [9.097, 9.444, 20.683], [3.885, 7.685, 22.64], [9.077, 0.598, 15.354], [10.236, 2.626, 16.916], [2.251, 2.246, 17.366], [6.692, 4.177, 22.703], [3.848, 9.446, 20.684], [4.714, 2.288, 14.825], [7.835, 6.199, 16.629], [3.884, 4.183, 22.651], [5.261, 7.68, 21.174], [7.844, 5.928, 22.273], [2.799, 2.808, 14.613], [1.447, 7.684, 22.693], [9.1, 2.432, 20.692], [5.255, 0.682, 21.173], [8.795, 2.19, 14.25], [4.59, 0.737, 19.078], [7.859, 0.775, 17.919], [0.006, 0.684, 21.176], [8.548, 4.042, 14.982], [6.468, 7.689, 17.373], [3.96, 9.382, 18.519], [6.697, 7.679, 22.699], [3.789, 5.9, 18.54], [7.121, 0.011, 16.051], [7.844, 9.433, 22.27], [3.898, 2.57, 18.538], [10.204, 0.673, 19.066], [2.495, 9.6, 17.172], [2.594, 5.932, 22.27], [6.371, 9.431, 20.884], [2.592, 2.433, 22.278], [9.131, 4.183, 22.647], [5.096, 4.199, 18.979], [1.44, 0.681, 22.702], [0.369, 2.298, 13.655], [4.988, 2.484, 16.771], [10.376, 5.857, 17.095], [10.347, 4.173, 19.056], [9.131, 0.681, 22.648], [10.339, 7.653, 18.985], [2.347, 5.824, 17.095], [8.926, 5.873, 18.525], [6.688, 0.682, 22.699], [2.683, 7.671, 18.811], [3.882, 0.684, 22.647], [1.443, 4.185, 22.705], [0.009, 7.684, 21.171], [9.063, 2.326, 18.512], [1.266, 7.692, 17.404], [0.008, 4.181, 21.179], [6.834, 1.703, 14.84], [9.098, 5.934, 20.687], [9.136, 7.685, 22.64], [3.851, 5.929, 20.687], [2.593, 9.436, 22.268], [3.849, 2.436, 20.692], [5.256, 4.178, 21.178], [7.908, 4.061, 18.256], [6.372, 5.927, 20.888], [1.214, 4.107, 17.502], [5.137, 7.663, 19.032], [4.344, 0.409, 14.315], [5.548, 9.522, 17.267], [9.136, 6.209, 12.912], [5.545, 4.108, 14.665], [5.194, 6.107, 17.0], [4.539, 4.342, 11.646], [0.694, 1.539, 11.231], [7.801, 7.587, 18.873], [9.696, 5.946, 14.916], [6.512, 4.361, 16.444], [0.01, 9.369, 17.128], [1.022, 7.582, 15.302], [0.973, 0.601, 16.248]]}, "structure_after_r2SCAN": {"cell_angstrom": [10.5, 10.5, 28.0], "elements": "O O O O Si O Si O O O O O Si O O Si Si Si O Si Si O O O Si O Si O O Si O O O Si O O O O O Si Si O O Si O O O O O Si Si O O O O O O Si Si O Si O O O Si Si O O Si O O Si O Hf Hf O O O O O O O O O O O O Hf O O Hf Hf O O O Hf Hf O O Hf O Hf Hf O Hf Hf Hf Hf O O Hf O Hf O O O O O O O O O O Hf O O O O Hf Hf Hf Hf O O O O Hf O Hf O O Hf O O O O O O O Ce O Ce Ce O O Ce", "tags": "010011110010000101000110111100010010000011101100100010111111000110101101212112222211122112221222111211121121112222121111211121222112122222212111111111111111", "positions_angstrom": [[7.958, 3.794, 7.656], [7.135, 7.489, 12.236], [5.118, 6.359, 5.356], [9.864, 5.05, 6.105], [2.917, 9.649, 9.599], [0.665, 3.05, 9.738], [3.08, 4.447, 11.036], [6.337, 2.234, 11.857], [9.252, 0.925, 7.807], [0.346, 1.408, 5.674], [5.041, 8.915, 12.483], [6.62, 9.999, 7.67], [1.799, 3.466, 8.618], [5.679, 4.941, 7.444], [5.818, 0.955, 5.496], [1.855, 3.204, 13.701], [1.825, 1.175, 6.352], [6.417, 8.806, 11.668], [1.164, 7.209, 6.562], [4.845, 2.131, 6.047], [5.746, 4.946, 5.812], [6.319, 3.648, 9.705], [8.888, 1.732, 12.221], [1.703, 10.051, 6.357], [5.015, 8.961, 14.11], [6.381, 8.425, 14.826], [8.028, 6.238, 11.754], [7.182, 4.854, 11.801], [5.318, 7.782, 7.685], [0.31, 5.913, 7.136], [3.46, 8.271, 6.01], [2.077, 3.705, 12.128], [8.858, 8.914, 8.836], [5.643, 9.071, 8.618], [2.956, 8.488, 10.722], [2.117, 8.838, 8.436], [7.311, 4.863, 5.347], [4.976, 3.59, 5.295], [1.847, 2.175, 7.64], [2.095, 8.552, 6.837], [9.545, 7.514, 9.427], [1.675, 9.837, 14.136], [6.257, 8.684, 10.06], [9.296, 1.217, 6.177], [1.327, 4.255, 14.811], [3.099, 3.756, 9.551], [4.357, 10.012, 8.936], [9.771, 6.56, 8.162], [8.474, 6.649, 10.263], [6.4, 3.652, 8.128], [5.002, 7.804, 6.085], [8.697, 2.614, 5.601], [0.422, 7.62, 10.31], [8.28, 0.032, 5.628], [7.731, 0.858, 9.904], [10.14, 0.112, 10.192], [2.503, 5.934, 10.836], [8.936, 0.037, 9.118], [7.556, 1.134, 11.504], [1.611, 7.548, 12.682], [6.719, 10.214, 6.032], [3.318, 1.574, 5.774], [5.481, 2.404, 7.557], [3.651, 8.136, 14.444], [2.066, 8.272, 14.067], [8.514, 4.124, 6.159], [2.349, 0.501, 10.255], [6.064, 8.851, 5.408], [6.101, 3.784, 11.282], [7.232, 10.162, 12.108], [1.253, 4.799, 7.869], [1.834, 7.394, 11.099], [6.642, 2.206, 20.532], [9.269, 9.198, 18.178], [8.107, 2.204, 21.925], [8.318, 8.705, 16.441], [2.834, 3.973, 18.536], [1.389, 5.706, 20.536], [1.389, 9.211, 20.532], [1.392, 2.21, 20.542], [9.364, 9.22, 20.335], [4.153, 7.46, 22.291], [9.322, 0.259, 15.066], [10.289, 2.362, 16.408], [2.408, 2.043, 16.976], [6.959, 3.952, 22.354], [4.116, 9.221, 20.336], [5.096, 2.085, 14.432], [8.085, 6.009, 16.309], [4.151, 3.958, 22.302], [5.529, 7.455, 20.826], [8.111, 5.703, 21.924], [3.174, 2.394, 14.076], [1.714, 7.459, 22.344], [9.367, 2.207, 20.343], [5.523, 0.457, 20.824], [9.17, 2.05, 14.306], [4.799, 0.546, 18.725], [8.079, 0.562, 17.594], [0.273, 0.459, 20.827], [8.801, 3.995, 14.723], [6.686, 7.494, 16.964], [4.218, 9.17, 18.218], [6.964, 7.454, 22.35], [4.054, 5.691, 18.21], [7.317, -0.211, 15.774], [8.111, 9.208, 21.921], [4.102, 2.371, 18.179], [10.464, 0.485, 18.685], [2.725, 9.377, 16.897], [2.861, 5.706, 21.921], [6.638, 9.206, 20.536], [2.86, 2.208, 21.93], [9.399, 3.958, 22.298], [5.341, 3.967, 18.631], [1.707, 0.456, 22.354], [0.646, 2.103, 13.512], [5.112, 2.396, 16.375], [10.605, 5.67, 16.824], [10.601, 3.884, 18.663], [9.398, 0.456, 22.3], [10.572, 7.426, 18.688], [2.588, 5.68, 16.805], [9.136, 5.676, 18.218], [6.956, 0.457, 22.35], [2.946, 7.459, 18.566], [4.149, 0.459, 22.298], [1.71, 3.96, 22.356], [0.276, 7.459, 20.823], [9.292, 2.125, 18.179], [1.522, 7.484, 17.191], [0.275, 3.956, 20.83], [7.212, 1.663, 14.811], [9.366, 5.709, 20.339], [9.403, 7.46, 22.292], [4.118, 5.704, 20.338], [2.86, 9.211, 21.92], [4.116, 2.211, 20.344], [5.523, 3.953, 20.83], [8.14, 3.857, 17.944], [6.64, 5.702, 20.539], [1.455, 3.94, 17.07], [5.395, 7.434, 18.67], [5.08, 0.056, 14.512], [5.841, 9.37, 17.058], [9.314, 6.096, 12.716], [5.831, 3.935, 14.318], [5.429, 5.882, 16.645], [4.588, 4.279, 11.606], [0.729, 1.546, 11.176], [8.031, 7.382, 18.523], [9.894, 5.832, 14.717], [6.734, 4.152, 16.152], [0.245, 9.131, 16.864], [1.198, 7.38, 15.114], [1.188, 0.335, 16.021]]}, "run_times": ["melt and quench of 2 cells with the learned potential PET-MAD, 64 runs (156 atoms): 2,606 to 5,207 s each on 4 vCPUs (AMD EPYC, Intel Xeon).", "r²SCAN relaxation, 128 runs (156 atoms): 310 to 4,120 s each on 16 vCPUs (AMD EPYC, Intel Xeon).", "HSE06 single point, 4 runs (156 atoms): 414 to 1,351 s each on 16 vCPUs (AMD EPYC)."]}